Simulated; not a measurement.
{"formula": "ZrNi5", "space_group": "F-43m", "property": "Bader charges", "method": {"name": "r²SCAN, with Bader's analysis of the density", "program": "our DFT code", "known_error": "In our tests on over 100 crystals, our DFT code's and VASP's mean charges of an element differed by 0.01 e in the median, and by about 0.3 e at most, in perchlorates, where our DFT code's match a calculation with all the electrons."}, "notes": ["Sites are numbered by element in the order of the structure's list, and are given only where an element's atoms differ by 0.05 e or more.", "A Bader charge is not an oxidation state: in a salt it's usually smaller, and in an alloy it also counts how the atoms share the space.", "Our own script averages the atoms' charges, and gives any maximum of the density on a bond between two like atoms of a non-metal or metalloid to those atoms.", "Electrons between the atoms, as in an electride, count as an atom's unless the density has a maximum there.", "The remaining notes are on the crystal's structure and ground state.", "r²SCAN can give a metal moments that are too large, or that the real one lacks, and can choose the wrong order."], "values": {"mean_charges_e": {"Zr": 1.7, "Ni": -0.34}, "charges_of_unlike_sites_e": {"Ni1": -0.16, "Ni2": -0.38}, "mean_basin_volumes_Å3": {"Zr": 12.5, "Ni": 12.2}}, "structure": {"cell": {"a": 6.647}, "sites": [["Zr", "4a", 0, 0, 0], ["Ni", "4c", 0.25, 0.25, 0.25], ["Ni", "16e", 0.6235, 0.6235, 0.6235]], "relaxed_in": "r²SCAN", "starting_structure": "a calculated one from the Materials Project"}, "ground_state": {"method": "r²SCAN", "program": "our DFT code", "energy_above_hull_meV_per_atom": 0, "magnetic_order": "ferromagnetic"}, "run_times": {"this_property": ["Our DFT code, r²SCAN single point with Bader charges (6 atoms, 12×12×12 k-mesh, spin-polarised): 48 s on 4 vCPUs (AMD EPYC)."]}}